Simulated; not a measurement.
{"formula": "PdAs2O6", "space_group": "Pmna", "property": "orbital make-up of the electronic states", "method": {"name": "r²SCAN, with Löwdin's projections of the states", "program": "our DFT code", "known_error": "In our tests on 61 crystals, our DFT code and VASP agreed within 0.05 eV on a centre and 1 point on a share nine times in ten, but another choice of orbitals often changes a share by 10 to 60% of itself, and typically moves a centre by 0.1 eV, or by 0.3 for an early metal's d and 0.7 for a metal's p."}, "notes": ["Our DFT code projects the states on free atoms' orbitals, made orthogonal by Löwdin's method, and our own script averages over energy, so counts and shares are approximate.", "A shell's centre is the mean energy of the middle 80% of its filled states, over all its element's atoms, and its marks are the means around their 10% and 90% points. Its count includes its share of the bonds, so a formally empty shell has one too.", "What a shell has below the lowest energy that is counted, as in the 2s bands of N, O and F, is left out, so its count can be short.", "Energies are from the valence-band top, and states are counted down to −12 eV, or −17 for As 4s. A shell may have gaps between its marks, so its centre is a mean and needn't be a level. Weight in a distant band can pull a mark far out, and the centre too.", "The shares of the highest filled and the lowest empty state are means over any states that are degenerate with them. Those within 0.3 eV can differ, since a flatter band nearby can outweigh that state.", "The rest of the states lies in shells that aren't named, such as most elements' outer s, or in no orbital, as between the atoms. Most metals' empty p shells aren't projected on, so their neighbours' counts and shares take in part of that weight.", "The remaining notes are on the crystal's structure and ground state.", "In our tests on compounds of Rh, Ir, Pd, Pt or Au with oxygen or a halogen, the gap in r²SCAN was typically 30 to 50% narrower than HSE06's, which may itself be too wide."], "values": {"filled_shells": {"Pd 4d": {"electrons_per_atom": 8.5, "centre_eV": -1.33, "lower_mark_eV": -5.1, "upper_mark_eV": -0.2}, "As 4s": {"electrons_per_atom": 0.6, "centre_eV": -10.18, "lower_mark_eV": -11.8, "upper_mark_eV": -5.5}, "As 4p": {"electrons_per_atom": 1.2, "centre_eV": -6.21, "lower_mark_eV": -9.4, "upper_mark_eV": -2.9}, "O 2p": {"electrons_per_atom": 4.9, "centre_eV": -3.96, "lower_mark_eV": -7.8, "upper_mark_eV": -1.7}}, "shares_within_0.3_eV_of_the_valence_band_top_percent": {"Pd 4d": 65, "O 2p": 30, "As 4p": 1, "the rest": 4}, "shares_within_0.3_eV_of_the_conduction_band_bottom_percent": {"Pd 4d": 48, "O 2p": 32, "As 4s": 5, "As 4p": 5, "the rest": 10}, "shares_of_the_highest_filled_state_percent": {"Pd 4d": 66, "O 2p": 30, "the rest": 4}, "shares_of_the_lowest_empty_state_percent": {"Pd 4d": 43, "O 2p": 34, "As 4s": 10, "As 4p": 3, "the rest": 10}}, "structure": {"cell": {"a": 13.093, "b": 4.559, "c": 4.506}, "sites": [["Pd", "2a", 0, 0, 0], ["As", "4f", 0.1685, 0.5, 0], ["O", "4g", 0.25, 0.3227, 0.25], ["O", "8i", 0.108, 0.2452, 0.8042]], "relaxed_in": "r²SCAN", "starting_structure": "a guess, made by putting other elements into another crystal's structure, and relaxing or resizing it with learned potentials"}, "ground_state": {"method": "r²SCAN", "program": "our DFT code", "energy_above_hull_meV_per_atom": 62, "magnetic_order": "none"}, "notes_on_the_results": {"notes": ["The remaining notes are on the crystal's structure and ground state.", "The crystal lies 62 meV per atom above another structure of this formula, one from the Materials Project in space group P-31m."]}, "run_times": {"this_property": ["Our DFT code, r²SCAN single point with density of states (18 atoms, 108 k-points, 720-point k-mesh for the density of states): 22 s on 16 vCPUs (AMD EPYC)."]}}